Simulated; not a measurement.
{"film": "amorphous InGaZnO₄ (cooled at 270 K/ps)", "defect": "one H in an oxygen vacancy", "method": "Plane-wave PAW DFT in VASP 6.6.1, with the potentials In_d, Ga_d_GW, Zn, O and H, at 450 eV, in a periodic amorphous cell of about 72 metal atoms, made self-consistent at the one k-point (¼, ¼, ¼). Each run begins with a rough one in PBEsol, which in a charged cell gives a BRMIX warning, as it starts from neutral atoms. Every run is a single point at a structure that r²SCAN relaxed in our DFT code, in a cell that a learned potential had quenched. A defect's structure is a minimum from a search about one site. It needn't be the lowest there, nor its charge the stable one. The cell has one defect for about 100 O, and a uniform background cancels any charge. Its O are matched to the perfect film's by the least movement, which also names any vacant site, and a distance from the defect is from the nearest of that site and its H. r²SCAN and LAK are meta-GGAs, and HSE06 is a screened hybrid. A shift is a core electron's binding energy, as XPS sees it, less its element's mean in the perfect cell. An initial-state shift has no hole, and is that of the depth of r²SCAN's 1s level, for the metals too. A shift with the hole comes from the cost in total energy of taking an electron from one atom's O 1s, In 3d, Ga 2p or Zn 2p shell and out of the cell, while the valence electrons relax, without spin, and the atoms and the other core electrons are held. That cost less the 1s level's depth is set against its mean over eight O, or two atoms of that metal, drawn at random from the perfect cell, and the difference is added to the initial-state shift. A defect's cell is aligned with the perfect one on the levels of the half of the atoms that lie furthest from the defect. The atoms described are any hydroxyl's O, the nearest metal to any H on metal and, where electrons are trapped, the nearby metal or pair of metals whose spheres gain most s electrons in r²SCAN. Beside an H, those must also match the metals that hold the electrons in our DFT code. If that leaves no O or no metal, the most changed one is added, which is that within 4 Å whose 1s level the defect moves most, up or down. In, Ga and Zn count as bonded to O within 2.65, 2.35 and 2.5 Å, and to H within 2.45, 2.2 and 2.25, and H to O within 1.3.", "film's_making": "The film is modelled by 8 cubic, periodic and stoichiometric cells of 168 atoms, with no surface and no hydrogen of their own. A learned potential cooled each from a melt, at 270 K/ps from 1,900 to 700 K, at no pressure. r²SCAN relaxed the cells to zero pressure, though a cube keeps a shear stress of about 1 GPa, and aged them: it put a vacancy (neutral, and +2) or a proton at each O, or a hydride beside each metal atom, relaxed, undid that and relaxed again, and kept any form that was over 0.04 eV lower with no O–O or metal–metal bond. A wider search can still find lower ones. A sputtered or ALD film isn't made so, and its structure may differ.", "known_errors": "An initial-state shift can have the wrong sign beside a defect: in our first 450 or so defects, r²SCAN's hole added 0.4 to 1.0 eV at a hydroxyl, and took 0.3 to 1.0 eV from a metal with trapped electrons, 0.2 ± 0.1 from a hydride's metal and 0.1 ± 0.2 from an O beside a vacancy. Beside a charged defect that was alone, with no free carriers, the shifts would be roughly 0.2 eV higher for each positive charge and lower for each negative one, which can be 100% of them, and that isn't added. The few drawn atoms leave the zero of the shifts with a hole unsure by about 0.04 eV, or 8% of a shift of 0.5 eV. In five defects' cells, a cutoff of 600 eV or four k-points moved r²SCAN's shifts by at most 0.01 eV, or 2% of their mean size. Between gases, such shifts were within about 5% of those of PySCF with all electrons, though each metal had only two or three gases. No larger cell was tried, and no second code has repeated a film.", "lab_check": "Against hydroxyls' measured O 1s shifts in eight crystalline hydroxides and oxyhydroxides, r²SCAN's were 14% (0.16 eV) off on average, mostly too small, which passes our bar of 25%. LAK's and HSE06's were 12% off. In amorphous InGaZnO₄, ZnGa₂O₄ and ZnAl₂O₄, seven separations of O 1s from a metal's line, less the same in that metal's own oxide, were 92% (0.23 eV) off in r²SCAN, which misses that bar, though the sources themselves scatter by 0.1 to 0.3 eV. The shifts of metal–metal bonds in GaSe and InSe had the right sign and were 33% too small, but are too few for a test. No shift at a vacancy or a hydride was checked.", "series": "XPS shifts: single H atoms in oxygen vacancies in amorphous InGaZnO₄ (cooled at 270 K/ps)", "cell": {"name": "cell 1, site 146", "atoms_with_no_defect": "In24 Ga24 Zn24 O96", "side_Å": 13.06, "film's_density_g/cm³": 5.75}, "charge": "+1", "hydrogen_is": "H on metal", "metals_about_the_vacant_site_in_the_perfect_film": "InGaZn2", "atoms_within_4_Å_of_the_defect_or_described_below,_by_their_numbers_in_this_cell,_xyz_in_Å": "the vacant site: -0.41 -0.58 0.40; H 167: 0.00 0.00 0.00; Ga 33: 1.28 -1.06 -0.19; Zn 62: -0.51 1.70 0.23; O 86: -0.07 -2.08 1.42; In 4: -0.41 -0.49 2.62; Zn 54: -1.68 -2.67 0.58; O 91: 2.12 -0.11 1.55; O 77: 0.41 -2.13 -1.65; O 99: 1.26 2.48 0.15; O 131: 2.31 -0.18 -1.55; O 156: -2.35 1.48 -0.27; O 147: -0.63 1.56 2.46; O 154: -3.15 -1.62 1.38; O 101: -0.09 0.88 -3.21; O 116: 2.24 -2.71 0.04; O 111: -2.60 -2.99 -1.09; Zn 65: -1.24 -2.68 -2.43; In 15: 2.98 1.80 1.06; Ga 25: 1.60 0.14 -3.27; Zn 68: 0.78 -3.48 2.38; O 150: -2.20 -0.55 3.81", "about_this_form": ["The film doesn't go back once this defect is undone, so its changes include a lasting rearrangement."], "atoms": [{"line": "O 1s of atom 91", "is": "the most changed O within 4 Å", "neighbours_(and_how_many_O_each_metal_has)": "Ga at 1.88 Å (5 O), In at 2.15 Å (5 O), Ga at 2.15 Å (5 O)", "from_the_defect_Å": 2.63, "in_the_perfect_film": "Ga at 1.93 Å (6 O), Ga at 1.95 Å (5 O), In at 2.18 Å (5 O)", "moved_from_there_Å": 0.34, "initial-state_shift_in_r²SCAN_eV": -0.02, "of_which_the_change_from_the_perfect_film_eV": 0.46, "shift_with_the_hole_eV": {"r²SCAN": -0.23, "LAK": -0.23, "HSE06": -0.25}}, {"line": "Ga 2p of atom 33", "is": "the nearest metal to an H on metal", "neighbours": "O at 1.92, 1.93, 2.01, 2.15 and 2.33 Å; H at 1.67 Å; nearest metal Ga at 2.83 Å", "from_the_defect_Å": 1.67, "in_the_perfect_film": "O at 1.90, 1.90, 1.95, 1.95 and 2.03 Å; nearest metal Ga at 2.81 Å", "moved_from_there_Å": 0.12, "initial-state_shift_in_r²SCAN_eV": 0.07, "of_which_the_change_from_the_perfect_film_eV": 0.19, "shift_with_the_hole_eV": {"r²SCAN": -0.16, "LAK": -0.09, "HSE06": -0.17}}], "other_atoms_within_4_Å": {"columns": "the atom (and its neighbours), its distance from the defect in Å, its initial-state shift in r²SCAN, and the change in that from the perfect film, in eV", "rows": ["Zn 62 (3 O and 1 H, was 4 O) 1.79 0.45 0.58", "O 86 (InGaZn2, was In2Zn2) 1.84 0.63 0.40", "In 4 (4 O, was 5 O) 2.22 0.58 0.43", "Zn 54 (4 O) 2.45 -0.27 -0.21", "O 77 (Ga2Zn) 2.70 -0.48 0.01", "O 99 (In2Zn) 2.78 -0.17 -0.26", "O 131 (Ga3) 2.78 -0.23 -0.30", "O 156 (GaZn2) 2.79 -0.33 0.20", "O 147 (InZn3) 2.98 0.45 0.37", "O 154 (InGaZn) 3.08 -0.31 0.09", "O 101 (GaZn2) 3.33 -0.23 -0.15", "O 116 (InGa2, was InGa2Zn) 3.42 -0.15 -0.29", "O 111 (In2Zn2) 3.57 -0.26 -0.24", "Zn 65 (4 O) 3.62 -0.37 -0.04", "In 15 (5 O) 3.64 0.15 0.09", "Ga 25 (4 O) 3.65 -0.15 -0.14", "Zn 68 (4 O, was 5 O) 3.71 0.36 0.09", "O 150 (InGaZn2) 3.85 0.48 0.32"]}, "initial-state_shifts_in_r²SCAN_of_the_cell's_95_O": {"mean_change_from_the_perfect_film_of_the_12_within_4_Å_eV": 0.05, "greatest_eV": {"here": 0.84, "at_the_same_sites_in_the_perfect_film": 0.82}, "number_over_+0.8_eV": {"here": 2, "at_the_same_sites_in_the_perfect_film": 1}}, "rough_addition_to_the_shifts_beside_the_defect_if_it_were_alone,_with_no_background_or_free_carriers,_as_a_point_charge_in_the_film's_calculated_static_permittivity_eV": 0.21, "mean_seconds_for_one_hole_on_16_vCPUs,_with_the_last_two_starting_from_r²SCAN's_orbitals": {"the start in PBEsol": 316, "r²SCAN": 674, "LAK": 694, "HSE06": 3126}, "run_times": ["r²SCAN ground state, with core levels and field gradients, in VASP, 2 runs (168 atoms): 648 to 793 s each on 16 vCPUs (AMD EPYC).", "single points with a core hole in r²SCAN, then LAK, then HSE06, in VASP, 2 runs (168 atoms): 3,670 to 5,952 s each on 16 vCPUs (Intel Xeon).", "LAK ground state, with core levels and field gradients, in VASP (168 atoms): 753 s on 16 vCPUs (Intel Xeon).", "HSE06 ground state, with core levels and field gradients, in VASP (168 atoms): 3,302 s on 16 vCPUs (AMD EPYC)."]}